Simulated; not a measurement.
{"formula": "MgSiN2", "space_group": "Pna2_1", "property": "point defect", "of": {"defect": "Li on Mg's site"}, "method": {"name": "HSE06 supercell at one k-point, with the atoms held where r²SCAN left them after a search in PBEsol, and corrected for its size", "program": "VASP 6.6.1, with our DFT code for the band gap and the permittivities, and pydefect 0.10.1 for the correction", "known_error": "Only two deep acceptors' levels were checked, which were 0.06 and 0.13 eV deeper than measured; it binds localised holes less deeply than our study in r²SCAN, by up to 2 eV in the widest gaps."}, "notes": ["Charges from +3 to −1 were calculated, in a supercell of 64 atoms whose images lie 9.7 Å apart. There, at one mean-value k-point, away from Γ, VASP relaxed 15 defect structures with PBEsol, and then, with r²SCAN, the best at each charge that the defect held. A relaxation stops, often at its first step in the second functional, once it is predicted to gain under 4 meV more in the first or 8 meV in the second, and that gain is counted. One that runs out of steps may have up to 50 meV left. The size correction (after Kumagai and Oba) uses a static permittivity of 7.5 to 9.3 by axis.", "Only the nearest neighbours are listed, so longer bonds may be left out.", "The remaining notes are on the crystal's structure and ground state.", "The gap in r²SCAN is typically 20 to 30% too narrow, by our tests."], "caution": "Some of these results are doubtful; see the notes after them.", "values": {"host_band_gap_eV": 5.53, "stable_charges": [0, -1], "further_charges_may_be_stable": true, "transition_levels": [{"charges": "0/-1", "above_valence_band_eV": 0.72, "below_conduction_band_eV": 4.81}]}, "structure": {"cell": {"a": 5.271, "b": 6.454, "c": 4.985}, "sites": [["Mg", "4a", 0.0846, 0.1228, 0], ["Si", "4a", 0.0701, 0.6255, 0.0124], ["N", "4a", 0.0484, 0.5953, 0.3594], ["N", "4a", 0.1094, 0.1557, 0.423]], "relaxed_in": "r²SCAN", "starting_structure": "a calculated one from the Materials Project"}, "ground_state": {"method": "r²SCAN", "program": "our DFT code", "energy_above_hull_meV_per_atom": 0, "magnetic_order": "none"}, "notes_on_the_results": {"notes": ["VASP then ran HSE06 on two of the defect's structures and on the perfect cell, with the atoms held. Those are the states that were stable in r²SCAN or might become so, and the hybrid hasn't tested any other charge. The valence-band top is the perfect cell's highest level, moved by r²SCAN's step from its k-point to the true top, and the gap of 5.5 eV is HSE06's by our DFT code.", "As the Fermi level rises through the gap, the defect's charge goes from 0 to −1. (0/−1) lies 0.72 eV above the valence-band top and 4.81 eV below the conduction-band bottom. No positive state was found to be stable in the gap (but no starting structure put a second hole into the first one's distortion).", "Counting from the valence-band top, the study from r²SCAN's energies, in the same gap, has (0/−1) at 1.06 eV. That study's energy at a charge of 0 isn't plain r²SCAN's, whose self-interaction tends to spread a carrier. The trapped hole's energy is taken from its orbital, as calculated in the same structure without that carrier.", "At a charge of −1, it has 4 N at 2.06 to 2.15 Å, where Mg had 4 N at 2.07 to 2.12 Å. At a charge of 0, with one unpaired electron and 63% of the atoms' spin on one N, it has 3 N at 2.01 to 2.08 Å, where Mg had 4 N at 2.07 to 2.12 Å.", "With self-interaction taken out, the study in r²SCAN traps a hole 1.06 eV from the valence-band top, at a charge of 0. Methods can differ by half an eV or more on such a carrier, even on one structure.", "HSE06 often makes so wide a gap too narrow, by a few tenths of an eV or, in the widest, by over 2 eV, so levels may lie further from one edge or both than is given, and one just inside the true gap may be missed.", "The remaining notes are on the crystal's structure and ground state.", "Learned potentials relaxed some other structures of this formula and put them higher, and DFT didn't calculate them, so one may still be lower."]}, "run_times": {"this_property": ["Our DFT code, r²SCAN single point (16 atoms, 72 k-points): 8 s on 4 vCPUs (Intel Xeon).", "Our DFT code, HSE06 single point with band energies (16 atoms, 36 k-points, bands at 1 k-point): 19 s on 16 vCPUs (AMD EPYC).", "Our DFT code, r²SCAN single point with band energies (16 atoms, 108 k-points, bands at 4 k-points): 9 s on 4 vCPUs (AMD EPYC).", "Our DFT code, r²SCAN DFPT Γ-point phonons, permittivity and Born charges with their ground state (16 atoms, 72 k-points, 288-point k-mesh for the field's response in a reduced basis): 4.5 min on 16 vCPUs (AMD EPYC).", "pydefect, finite-size charge corrections, 24 runs: 2 to 3 s each on 4 vCPUs, summing to 50 s.", "Its runs, timed or not, include those on the perfect crystal, and the semilocal search for the defect's structures."]}}